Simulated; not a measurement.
{"formula": "C12H8Ag2N4", "space_group": "C2/c", "property": "electric field gradients and quadrupole couplings", "method": {"name": "r²SCAN+rVV10", "program": "dft", "known_error": "In our tests on 74 crystals, 83 quadrupole couplings of various elements lay typically 10% from the measured ones, and within 25% four times in five, though small ones can be far off."}, "notes": ["The gradients are for atoms at rest. Vzz is the tensor's principal value of largest size. A coupling is the size of eQVzz/h, for the isotope's tabulated quadrupole moment Q (Stone, IAEA, INDC(NDS)-0833, 2021). A site's number counts its element's sites in the structure's order.", "Our tests had no ²H, and no ¹⁴N in a molecule. Where water or a CH₃, NH₃ or NH₄ group turns, a measured coupling is an average, and can be far smaller.", "The remaining notes are on the crystal's structure and ground state.", "The gap in r²SCAN+rVV10 is typically 20 to 30% too narrow, by our tests."], "caution": "Some of these results are doubtful; see the notes after them.", "structure": {"cell": {"a": 12.38, "b": 8.219, "c": 11.965, "beta": 121.07}, "sites": [["Ag", "4c", 0.25, 0.25, 0], ["Ag", "4e", 0, 0.6059, 0.25], ["C", "8f", 0.0208, 0.09, 0.4154], ["C", "8f", 0.036, 0.0613, 0.6222], ["C", "8f", 0.0579, 0.1553, 0.5382], ["C", "8f", 0.1142, 0.3162, 0.5733], ["C", "8f", 0.1642, 0.4446, 0.1625], ["C", "8f", 0.1715, 0.4042, 0.5197], ["N", "8f", 0.1114, 0.4146, 0.6655], ["N", "8f", 0.2022, 0.445, 0.0762], ["H", "8f", 0.0354, 0.1613, 0.3481], ["H", "8f", 0.0688, 0.1045, 0.7202], ["H", "8f", 0.1746, 0.3406, 0.2225], ["H", "8f", 0.1938, 0.3688, 0.4471]], "relaxed_in": "r²SCAN+rVV10", "starting_structure": "a measured one from the Crystallography Open Database"}, "values": {"sites": {"Ag1": {"Vzz_1e21_V_per_m2": -26.6, "asymmetry": 0.17}, "Ag2": {"Vzz_1e21_V_per_m2": -26.2, "asymmetry": 0.14}, "C1": {"Vzz_1e21_V_per_m2": 2.58, "asymmetry": 0.24}, "C2": {"Vzz_1e21_V_per_m2": 2.78, "asymmetry": 0.1}, "C3": {"Vzz_1e21_V_per_m2": 2.47, "asymmetry": 0.41}, "C4": {"Vzz_1e21_V_per_m2": -1.67, "asymmetry": 0.33}, "C5": {"Vzz_1e21_V_per_m2": -1.52, "asymmetry": 0.22}, "C6": {"Vzz_1e21_V_per_m2": -1.68, "asymmetry": 0.16}, "N1": {"Vzz_1e21_V_per_m2": 3.51, "asymmetry": 0.91, "Vzz_axis": "at 41° to its shortest bond (to C)", "isotope": "14N", "quadrupole_coupling_size_MHz": 1.74, "highest_NQR_line_MHz": 1.7}, "N2": {"Vzz_1e21_V_per_m2": -3.6, "asymmetry": 0.82, "Vzz_axis": "at 52° to its shortest bond (to C)", "isotope": "14N", "quadrupole_coupling_size_MHz": 1.78, "highest_NQR_line_MHz": 1.7}, "H1": {"Vzz_1e21_V_per_m2": 2.92, "asymmetry": 0.07, "isotope": "2H", "quadrupole_coupling_size_MHz": 0.202, "highest_NQR_line_MHz": 0.155}, "H2": {"Vzz_1e21_V_per_m2": 2.85, "asymmetry": 0.07, "isotope": "2H", "quadrupole_coupling_size_MHz": 0.197, "highest_NQR_line_MHz": 0.151}, "H3": {"Vzz_1e21_V_per_m2": 2.91, "asymmetry": 0.11, "isotope": "2H", "quadrupole_coupling_size_MHz": 0.201, "highest_NQR_line_MHz": 0.156}, "H4": {"Vzz_1e21_V_per_m2": 2.98, "asymmetry": 0.09, "isotope": "2H", "quadrupole_coupling_size_MHz": 0.206, "highest_NQR_line_MHz": 0.159}}}, "ground_state": {"method": "r²SCAN+rVV10", "program": "dft", "energy_above_hull_meV_per_atom": 222, "magnetic_order": "none"}, "notes_on_the_results": {"notes": ["By Löwdin's projections, N1's p orbital along the axis of Vzz holds 1.16 electrons, and the two across it 1.43 each on average; N2's p orbital along the axis of Vzz holds 1.49 electrons, and the two across it 1.26 each on average. These counts move charge from anions to cations, so they compare only between sites with like neighbours, and to about 0.03 electron. In our tests such counts followed large changes of a gradient, but not always those of about 10%.", "Where the asymmetry is near 1, Vzz's sign and axis say little."]}, "run_times": {"this_property": ["r²SCAN+rVV10 single point with electric field gradients (52 atoms, 75 k-points): 19 s on 16 vCPUs (AMD EPYC).", "r²SCAN+rVV10 single point (52 atoms, 75 k-points): 28 s on 16 vCPUs (AMD EPYC).", "Together these used 13 vCPU-minutes."]}}